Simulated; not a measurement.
{"formula": "TiNbGaAl", "space_group": "Pmmm", "property": "optical response and colour of a metal", "method": {"name": "r²SCAN", "program": "dft", "known_error": "In our tests on 21 metals, its reflectance near 633 nm missed the measured one by 4 percentage points in the median, but by 19 to 28 in copper, TiN and AuAl₂, and in an earlier test by 38 in VN."}, "notes": ["The spectrum is that of independent particles, without local fields or spin–orbit coupling. The free electrons' damping isn't calculated, but taken as 0.1 eV. The transitions between bands are smeared by 0.1 eV, and their lifetimes, which would smooth peaks and dips, are left out.", "A reflectance is a flat surface's at normal incidence, and the colour is that of its mirror reflection in daylight. They and ε are means over polarisations. The film is free-standing and has that mean ε, and the sunlight is AM1.5G. The sphere is far smaller than the wavelength, and a value for a range is a mean over photon energy.", "The lowest plasmon is taken as the first energy at which ε₁ rises through zero with an ε₂ under 2, or under 5 if that zero is sharp. The strongest peak of energy loss can lie far higher. Over 8 eV ε₁ often grazes zero, so the plasmon can be many eV wide, and another zero could have counted. Its energy hasn't been tested against measurement."], "structure": {"cell": {"a": 3.9, "b": 4.014, "c": 4.089}, "sites": [["Ti", "1a", 0, 0, 0], ["Nb", "1f", 0.5, 0.5, 0], ["Ga", "1d", 0.5, 0, 0.5], ["Al", "1g", 0, 0.5, 0.5]], "relaxed_in": "r²SCAN", "starting_structure": "a calculated one from the Alexandria database"}, "values": {"unscreened_plasma_energy_of_free_electrons_eV": 5.25, "least_unscreened_plasma_energy_over_polarisations_eV": 5.03, "polarisation_of_plasmon_and_onset": "none, as they are those of the mean ε", "lowest_plasmon_eV": 17.68, "interband_onset_eV": null, "reflectance_percent": {"450 nm": 45, "550 nm": 46, "633 nm": 52, "650 nm": 54}, "permittivity_at_633_nm": {"ε1": -2.0, "ε2": 16}, "interband_ε2": {"0.5 eV": 45, "0.75 eV": 46, "1 eV": 37, "1.25 eV": 28, "1.5 eV": 21, "2 eV": 15, "3 eV": 14, "5 eV": 10}, "plasmonic_quality_−ε1/ε2_at_633_nm": 0.13, "colour_CIELAB": {"L*": 75, "a*": 4, "b*": 3, "C*": 5}, "sunlight_absorbed_by_an_opaque_piece_percent": 41, "daylight_through_a_10_nm_film_percent": 31, "width_of_hyperbolic_range_eV": 0.0, "absorption_of_a_small_sphere_in_water_um2_per_um3": {"400 to 700 nm": 16, "700 to 1350 nm": 5.6}, "mean_interband_ε2_from_800_to_2500_nm": 35}, "ground_state": {"method": "r²SCAN", "program": "dft", "energy_above_hull_meV_per_atom": 44, "magnetic_order": "none"}, "notes_on_the_results": {"notes": ["The free electrons' plasma energy is 5.25 eV (5.0 along a, 5.2 along b and 5.5 along c). The mean ε₁ first rises through zero at 2.21 eV, but with an ε₂ of 14 that is too damped to count as a plasmon. The lowest zero that is sharp, or has little loss, is the plasmon at 17.68 eV.", "Up to 8 eV, the mean ε₂ of the transitions between bands has a local peak of 12 at 6.4 eV. It is already over 1 at 0.3 eV, the lowest energy that is looked at, so no onset is given. A clear window, in which it stays under 1 just above the plasmon, is looked for only where the plasmon lies under 5 eV.", "At 633 nm, depending on the polarisation, it reflects 54% along a, 53% along b and 50% along c, a contrast of 5 points by the unrounded values.", "The absorption of a small sphere of it in water has no strong, clear peak between 0.5 and 5 eV, but rises to 46 μm² per μm³ by 5 eV. The sphere's plasmon needs ε₁ near −3.5 and a small ε₂.", "From 5.00 eV to 6.37 eV, ε₁ is negative for one polarisation and positive for another, and that is the widest of several such stretches. But to count as hyperbolic it has to be larger in size than ε₂ in both, and no such range is 0.05 eV wide. Within that stretch it comes nearest at 6.06 eV, where ε is −2.4 + 13i along a, −1.0 + 13i along b and 1.9 + 9.9i along c."]}, "run_times": {"this_property": ["r²SCAN single point with independent-particle optics (4 atoms, 896 k-points, 448-point k-mesh for the optics, 53 bands, k·p interpolation between the k-points): 25 s on 4 vCPUs (AMD EPYC)."]}}